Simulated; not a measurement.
{"formula": "BaP4Te2", "space_group": "Pnma", "property": "point defect", "of": {"defect": "C on P's site", "site": ["P", "8d", 0.0651, 0.0063, 0.4619]}, "method": {"name": "r²SCAN+rVV10 supercell at one k-point, searched from several starting structures in PBEsol, corrected for its size, and set against HSE06's band edges", "program": "VASP 6.6.1, with our DFT code for the band edges and the permittivity, and pydefect 0.10.1 for the correction", "known_error": "Twenty-four acceptors' levels were 0.26 eV from measured ones on average, and mostly too deep; formation energies were 0.5 eV off for Schottky and Frenkel pairs, nearly all in halides, and a like calculation of neutral oxygen vacancies was 0.8 eV off."}, "notes": ["Charges from +3 to −1 were calculated, in a supercell of 56 atoms whose images lie 9.6 Å apart. There, at one mean-value k-point, away from Γ, VASP relaxed 19 defect structures with PBEsol, and then, with r²SCAN+rVV10, the best at each charge that the defect held. A relaxation stops, often at its first step in the second functional, once it is predicted to gain under 4 meV more in the first or 8 meV in the second, and that gain is counted. One that runs out of steps may have up to 50 meV left. The size correction (after Kumagai and Oba) uses a static permittivity of 12.2 to 19.5 by axis. Of three sites it is on the one that is lowest at a charge of −1, by 0.32 and 0.47 eV in PBEsol. Its other charges were started only there, and on another site its levels may differ.", "The remaining notes are on the crystal's structure and ground state.", "The gap in r²SCAN+rVV10 is typically 20 to 30% too narrow, by our tests."], "caution": "Some of these results are doubtful; see the notes after them.", "structure": {"cell": {"a": 16.564, "b": 6.498, "c": 7.095}, "sites": [["Ba", "4c", 0.1621, 0.25, 0.1003], ["P", "4c", 0.0967, 0.25, 0.6659], ["P", "4c", 0.3785, 0.25, 0.1206], ["P", "8d", 0.0651, 0.0063, 0.4619], ["Te", "4c", 0.2473, 0.25, 0.5952], ["Te", "4c", 0.4373, 0.25, 0.4404]], "relaxed_in": "r²SCAN+rVV10", "starting_structure": "a measured one from the Crystallography Open Database"}, "values": {"host_band_gap_eV": 1.7, "stable_charges": [3, 1, 0, -1], "transition_levels": [{"charges": "+3/+1", "above_valence_band_eV": 0.18, "below_conduction_band_eV": 1.53}, {"charges": "+1/0", "above_valence_band_eV": 0.27, "below_conduction_band_eV": 1.44}, {"charges": "0/-1", "above_valence_band_eV": 0.54, "below_conduction_band_eV": 1.16}], "formation_energy_with_fermi_level_at_valence_band_top_eV": {"+3": 1.38, "+2": 2.02, "+1": 1.74, "0": 2.0, "-1": 2.54}, "formation_energy_with_fermi_level_in_mid_gap_eV": 1.69, "growth_for_these_energies": {"favours_the_defect": "most", "chemical_potentials_from_elements_at_0_K_eV": {"C": 0.0, "P": -0.05}, "in_equilibrium_with": ["elemental C", "solid BaTe₂ from the Materials Project"]}, "unpaired_electrons": {"+3": 0, "+1": 0, "0": 1, "-1": 0}, "capture_of_a_carrier": {"charge_before": 0, "captures": "electron", "zero_phonon_line_eV": 1.16, "relaxation_energy_eV": 0.31, "mean_phonon_energy_meV": 36, "huang_rhys_factor": 8.7, "classical_barrier_to_nonradiative_capture_eV": 0.58, "emission_peak_if_radiative_eV": 0.85, "emission_width_at_300_K_eV": 0.32}}, "ground_state": {"method": "r²SCAN+rVV10", "program": "our DFT code", "energy_above_hull_meV_per_atom": 0, "magnetic_order": "none"}, "notes_on_the_results": {"notes": ["Aligned by the mean electrostatic potential, HSE06's valence-band top lies 0.24 eV below r²SCAN+rVV10's, and its conduction-band bottom 0.16 eV above r²SCAN+rVV10's, whose gap is 1.30 eV with the supercell's settings. These values leave out spin–orbit coupling, which narrows the ground state's gap by 0.04 eV. Unless it is said below, a deep level stays put while those edges move, so its depth changes by that edge's shift.", "The level (+3/+1) takes more than one electron at once (negative U), and there the charge +2 lies 0.46 eV higher.", "At a charge of −1, it has 3 P at 1.80 to 1.83 Å, where P had 3 P at 2.22 Å, and lies 0.4 Å off the site. At a charge of 0, with one unpaired electron and 42% of the atoms' spin on one C, it has 3 P at 1.79 to 1.82 Å, where P had 3 P at 2.22 Å, and lies 0.6 Å off the site. At a charge of +1, it has 3 P at 1.74 to 1.84 Å, where P had 3 P at 2.22 Å, and lies 0.7 Å off the site. At a charge of +3, it has 3 P at 1.72 to 1.83 Å, where P had 3 P at 2.22 Å, and lies 0.7 Å off the site, and one Te atom has moved 1.3 Å away from the defect's site.", "At a charge of 0 the defect can capture an electron from the conduction-band bottom, which frees 1.16 eV. The atoms then move, by 3.9 amu^½ Å in mass-weighted distance, and give 0.31 eV to phonons, so the emission peaks at 0.85 eV. Of that relaxation, 0.05 eV is the correction for the cell's size, mostly for the ions' polarisation beyond it. The motion and its forces are only those within the cell. By the forces that set off that motion, the phonons' mean energy is 36 meV, and so the Huang–Rhys factor is 8.7. That makes the band 0.25 eV wide at half its height in the cold, and 0.32 eV at 300 K. The two states' parabolas cross 0.58 eV up, which is the classical barrier to capture without light. Any error in HSE06's gap passes into these energies. Stiff modes rule the phonons' mean energy, so the Huang–Rhys factor is a lower bound. In our tests in GaN, this method's emission peaks were 0.15 to 0.9 eV too low.", "That near the valence-band top, and at so high a charge, (+3/+1) may not lie in the gap at all, given the error of the correction for the cell's size.", "The level (+3/+1) lies inside r²SCAN's own valence band, and would leave the gap if it moved with that edge to HSE06's. Only the nearest neighbours are listed, so longer bonds may be left out."]}, "run_times": {"this_property": ["Our DFT code, r²SCAN single point (28 atoms, 18 k-points): 19 s on 4 vCPUs (AMD EPYC).", "Our DFT code, r²SCAN single point (28 atoms, 60 k-points): 16 s on 16 vCPUs (AMD EPYC).", "Our DFT code, r²SCAN single point with band energies, 3 runs (28 atoms, 18 k-points): from 12 s (bands at 11 k-points) to 20 s (bands at 37 k-points) on 16 vCPUs, summing to 47 s.", "Our DFT code, HSE06 single point with band energies (28 atoms, 18 k-points, bands at 3 k-points): 4.2 min on 32 vCPUs (Intel Xeon).", "Our DFT code, r²SCAN single point with band energies (28 atoms, 24 k-points, bands at 4 k-points): 15 s on 16 vCPUs (Intel Xeon).", "Our DFT code, r²SCAN DFPT Γ-point phonons, permittivity and Born charges with their ground state (28 atoms, 32 k-points, further k-points of its own for the field's response): 5.5 min on 16 vCPUs (Intel Xeon).", "pydefect, finite-size charge corrections, 23 runs: 2 to 3 s each on 4 vCPUs (AMD EPYC), summing to 62 s.", "Its runs, timed or not, include those on the perfect crystal, and any on an element, but not those behind its hull of competing phases."]}}